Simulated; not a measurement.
{"formula": "BiMgAuTe3", "space_group": "P2_1/m", "property": "Mössbauer parameters", "of": {"nucleus": "197Au"}, "method": {"name": "r²SCAN+rVV10", "program": "dft", "known_error": "Those of linear gold(I) were 11 to 38% too small, and those of square-planar gold(III) up to 1.9 mm/s off, most of all where the measured one is near zero."}, "notes": ["Spin–orbit coupling is left out, which can move the gradients at and beside Bi, Au and Te. In our tests it moved some heavy elements' by next to nothing, and Bi's in Bi₂Se₃ by over half.", "Where the asymmetry is near 1, the signs and Vzz's axis say little."], "structure": {"cell": {"a": 8.591, "b": 4.378, "c": 9.516, "beta": 100}, "sites": [["Bi", "2e", 0.1576, 0.25, 0.1848], ["Mg", "2e", 0.6501, 0.25, 0.1609], ["Au", "2e", 0.0984, 0.25, 0.5095], ["Te", "2e", 0.1061, 0.25, 0.8584], ["Te", "2e", 0.5911, 0.25, 0.8547], ["Te", "2e", 0.719, 0.25, 0.4626]], "relaxed_in": "r²SCAN+rVV10", "starting_structure": "a calculated one from the Alexandria database"}, "values": {"sites": {"Au": {"isomer_shift_mm_per_s": null, "quadrupole_splitting_mm_per_s": 3.54, "Vzz_1e21_V_per_m2": 30.1, "asymmetry": 0.83, "Vzz_axis": "along c"}}}, "ground_state": {"method": "r²SCAN+rVV10", "program": "dft", "energy_above_hull_meV_per_atom": 99, "magnetic_order": "none"}, "notes_on_the_results": {"notes": ["The parameters are for atoms at rest. Velocities are for the γ ray of 77.3 keV. The splitting has the sign of eQVzz, for the ground level's tabulated quadrupole moment Q of +547 mb (Stone, IAEA, INDC(NDS)-0833, 2021).", "At Au the isomer shift comes out as +1.19 mm/s.", "By Löwdin's projections in the DFT code, Au's d orbitals hold 9.68 electrons, and dxy + dx²−y² − (dxz + dyz)/2 − dz² is −0.08, with z along the axis of Vzz. These counts move charge from anions to cations, so they compare only between sites with like neighbours, and to about 0.03 electron. A positive imbalance makes Vzz more positive, but uneven p orbitals, which aren't counted, often outweigh it.", "The isomer shift is against a source in Pt, from the density at the nucleus by a straight line that is fitted to the measured shifts of 12 sites. It misses those by nearly a fifth of their range, so the shift isn't given as a value."]}, "run_times": {"this_property": ["r²SCAN+rVV10 single point with electric field gradients (12 atoms, 560 k-points): 55 s on 16 vCPUs (Intel Xeon).", "r²SCAN+rVV10 single point with electric field gradients on a coarser k-mesh as a check (12 atoms, 252 k-points): 60 s on 4 vCPUs (Intel Xeon).", "r²SCAN+rVV10 single point (12 atoms, 252 k-points): 30 s on 16 vCPUs (AMD EPYC).", "Together these used 27 vCPU-minutes."]}}